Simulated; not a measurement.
{"formula": "ZnZrO3", "space_group": "R-3c", "property": "spin–orbit splittings at the band edges", "method": {"name": "r²SCAN with spin–orbit coupling", "program": "dft", "known_error": "In our tests on 11 semiconductors with no atom heavier than tellurium, r²SCAN's split-off energies were typically 5% under the measured ones (in Carrier and Wei, arXiv:cond-mat/0403409), while its gaps are usually too narrow, and its spin splittings have had only one test against measurement (Sakano et al., arXiv:1205.3005)."}, "notes": ["The bands, and so the gap, were made self-consistent with spin–orbit coupling, with no atom moved.", "The crystal has an inversion, which with time reversal keeps every level twofold, so no band's spins are split.", "Coordinates of k are in the reciprocal axes of the conventional cell.", "The remaining notes are on the crystal's structure and ground state.", "The gap in r²SCAN is typically 20 to 30% too narrow, by our tests."], "structure": {"cell": {"a": 5.346, "c": 14.573}, "sites": [["Zn", "6a", 0, 0, 0.25], ["Zr", "6b", 0, 0, 0], ["O", "18e", 0.3575, 0, 0.25]], "relaxed_in": "r²SCAN", "starting_structure": "a guess, made by putting other elements into a known structure and scaling its cell"}, "values": {"r²SCAN_gap_without_the_coupling_eV": 4.22, "r²SCAN_gap_with_the_coupling_eV": 4.22, "valence_top_at": "near k = (0, 0, 0.6)", "conduction_bottom_at": "Γ", "valence_spin_splitting_meV": 0, "valence_spin_splitting_coefficient_α_eV_Å": 0, "conduction_spin_splitting_meV": 0, "conduction_spin_splitting_coefficient_α_eV_Å": 0}, "ground_state": {"method": "r²SCAN", "program": "dft", "energy_above_hull_meV_per_atom": 98, "magnetic_order": "none"}, "notes_on_the_results": {"notes": ["Without the coupling, neither edge is a threefold level that lies clear of the other bands, so no split-off energy is given."]}, "run_times": {"this_property": ["r²SCAN+SOC single point with band energies (10 atoms, 108 k-points, with a search for the band edges over many further k-points): 7 s on 16 vCPUs (AMD EPYC)."]}}